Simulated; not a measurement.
{"material": "amorphous TiO₂", "defect": "Sc in place of Ti", "method": "These results are calculated by density functional theory, in the hybrid HSE06 unless a key names another functional. The film is modelled by 6 periodic cells, with no surface, which were chosen from 8 for a low energy and a wide gap. First the learned potential PET-MAD-S 1.6 quenched them from the melt at about 50 K/ps, with springs to keep hot anions from pairing. r²SCAN then aged each by keeping whichever of over 100 local disturbances lowered it, and r²SCAN+rVV10 relaxed it to zero stress. Plain r²SCAN then relaxed its atoms once more. Each site is a random Ti atom of a cell. The film only relaxes about the defect, and isn't melted or annealed with it, so an impurity that was there during growth may be bonded otherwise. Our plane-wave PAW DFT code relaxed each charge at fixed volume and spin, first in r²SCAN (500 eV) from distorted starts and from the neighbouring charges' structures, and then in HSE06 (450 eV) from the best of those, at Γ. Spin–orbit coupling and zero-point motion are left out. Charged cells have Kumagai and Oba's correction, and vertical levels that of Gake et al., both in our own code, with the film's dielectric constants from perturbation theory in r²SCAN, at Γ in one to three of its cells.", "known_error": "In our tests, mostly on vacancies, H and main-group guests in oxides and nitrides, a site's thermodynamic level in HSE06 moved by 0.05 eV in VASP at the same structures (root mean square), by 0.2 in a cell four times as large, and by 0.2 with 60% more starts, which moved a mean of six sites by 0.1. Most hardly moved, and a few by 1 eV or more. Those starts moved HSE06's vertical levels by 0.4 eV, and formation energies in both HSE06 and r²SCAN by 0.2, apart from two sites in Si₃N₄. Where we compared them, HSE06's gaps of such cells lay from about 1.5 eV under measured ones (SiO₂ and AlN) to about 1 over (Nb₂O₅), so whether a level near an edge is in a real film's gap isn't settled.", "check_against_measurements": "In HSE06, eleven vertical levels in amorphous oxides were 0.9 eV from measured absorption, photoemission and detrapping energies (root mean square), which misses our bar of 0.6, though an absorption also has the attraction that these leave out. The error in a change was 1.2 eV, against 2.1 for predicting none. HSE06's thermodynamic levels in two silicate glasses failed against redox potentials in melts: under 80% of pairs were in order, and changes were worse than predicting none. A melt compensates each charge and these cells don't, and the errors follow the defect's charge, by about 1 eV for each unit.", "definitions": "A level is the Fermi level at which two relaxed charges are equal in energy, whatever barrier lies between them. A vertical level keeps the atoms of its first charge, and has no attraction between electron and hole. Each method's edges are its own highest filled and lowest empty levels of the same cell with nothing added. They can be tail states, and they and the film's own traps can lie on the miscoordinated atoms that a fast quench leaves. U is the level at which a charge gains an electron less that at which it loses one. It is given only at sites where every carrier is on or beside the defect, and the spin on the Sc changes in both steps with no bond between anions made or broken, so its mean needn't be the difference of the mean levels. A carrier counts as spread if under about half of it lies in a sphere of 15 atoms' volume. So small a cell can't hold a shallow, hydrogen-like state. A state with no unpaired electron is spin-restricted. Each method has its own state of each charge, which is the lowest that it found, except that one with a spread carrier has to be 0.7 eV lower to count, and one with a carrier trapped elsewhere 0.5 eV. Charges that weren't tried can be lower, as the film itself can trap further carriers. A bond is any contact within 0.45 Å of the covalent radii's sum that no third atom bridges at over 80°. Formation energies have the Fermi level at the method's own valence edge, and exchange atoms with hcp Sc and ω-Ti. They leave out what the glass itself gained, where undoing the defect shows a gain. If the Sc held all the change, its formal valence would be the charge plus 4.", "charges_tried": ["0", "−1"], "sites": 6, "levels": [{"charges": "0/−1", "above_valence_edge_in_hse06_ev": {"mean": 1.2, "standard_deviation": 0.19, "sites": 6}, "below_conduction_edge_in_hse06_ev": {"mean": 3.04, "standard_deviation": 0.16, "sites": 6}, "above_valence_edge_by_site_in_hse06_ev": [1.23, 1.46, 1.18, 1.19, 1.25, 0.88], "above_valence_edge_where_all_carriers_are_on_or_beside_the_defect_in_hse06_ev": {"mean": 1.17, "standard_deviation": 0.29, "sites": 3}, "above_valence_edge_in_r2scan_ev": {"mean": 0.49, "standard_deviation": 0.18, "sites": 6}, "notes_on_hse06": ["At 3 of the 6 sites a carrier lies mainly on the film's atoms beyond the defect's first neighbours at charge 0, in a trap that the film has anyway or that the defect made.", "At 3 of the 6 sites the spin changes on the atoms beside the Sc, and hardly on the Sc itself."]}], "vertical_levels": [{"from_charge": "0", "to_charge": "−1", "above_valence_edge_in_hse06_ev": {"mean": 2.85, "standard_deviation": 0.45, "sites": 3}, "below_conduction_edge_in_hse06_ev": {"mean": 1.4, "standard_deviation": 0.42, "sites": 3}, "above_valence_edge_by_site_in_hse06_ev": [null, 3.35, 2.71, null, null, 2.48], "notes_on_hse06": ["At 3 of the 6 sites there is no value, as a carrier lay away from the defect, the orbital nearest the gap wasn't the defect's, the changed state wasn't found on it, or a calculation failed. The mean leaves such sites out."]}], "states_in_hse06": [{"charge": "0", "sites_by_where_its_carriers_lie": {"some trapped elsewhere in the film": 3, "on or beside the defect": 3}, "sites_where_it_is_the_lowest_of_the_charges_tried_somewhere_in_the_gap": 6, "sites_by_unpaired_electrons": {"1": 6}, "sites_by_element_with_most_spin": {"O": 6}, "the_guests_spin_and_bonds_are_of": "the 3 of these sites with no carrier elsewhere", "spin_on_the_added_Sc_where_the_state_has_unpaired_electrons": {"mean": 0.0, "standard_deviation": 0.01, "sites": 3}, "bonds_of_the_added_Sc": {"O": {"mean_number": 6.0, "mean_length_angstrom": 2.11}}, "formation_energy_in_r2scan_ev": {"mean": 1.28, "standard_deviation": 0.2, "sites": 6}}, {"charge": "−1", "sites_where_it_is_the_lowest_of_the_charges_tried_somewhere_in_the_gap": 6, "sites_by_unpaired_electrons": {"0": 6}, "bonds_of_the_added_Sc": {"O": {"mean_number": 6.0, "mean_length_angstrom": 2.09}}, "formation_energy_in_r2scan_ev": {"mean": 1.77, "standard_deviation": 0.26, "sites": 6}}], "film": {"cells": 6, "atoms_in_a_cell": {"O": 72, "Ti": 36}, "atoms_of_all_its_cells_by_number_of_bonds_in_r2scan": {"O": {"2": 92, "3": 292, "4": 48}, "Ti": {"4": 3, "5": 57, "6": 137, "7": 19}}, "density_in_r2scan_rvv10_g_per_cm3": 3.85, "static_dielectric_constant_in_r2scan": 33.0, "electronic_dielectric_constant_in_r2scan": 5.6, "gap_in_hse06_ev": 4.24, "gap_in_r2scan_ev": 2.98, "cells_found_to_trap_one_hole_stably_with_nothing_added_in_hse06": "6 of 6", "level_of_that_hole_above_valence_edge_in_hse06_ev": {"mean": 1.12, "standard_deviation": 0.08, "sites": 6}, "cells_found_to_trap_one_electron_stably_with_nothing_added_in_hse06": "6 of 6", "level_of_that_electron_above_valence_edge_in_hse06_ev": {"mean": 3.54, "standard_deviation": 0.08, "sites": 6}}, "run_times": ["a batch of r²SCAN relaxations in our DFT code, 50 runs (108 atoms): 12 to 481 s each on 16 vCPUs (AMD EPYC).", "a batch of HSE06 relaxations in our DFT code, 28 runs (108 atoms): 41 to 1,019 s each on 16 vCPUs (AMD EPYC).", "a batch of HSE06 single points in our DFT code, 3 runs (108 atoms): 39 to 53 s each on 16 vCPUs (AMD EPYC)."]}